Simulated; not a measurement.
{"reaction": "Zn(OMe)2 + H2O → Zn(OH)(OMe) + MeOH", "what": "Exchange of OMe in dimethoxozinc with H2O, in the gas", "ligands": {"OMe": "methoxo", "OH": "hydroxo"}, "about": "Each species is calculated as one uncharged molecule in vacuum, in its lowest form found, whatever its form in a real solid, liquid or vapour. Molecules are chosen to fill series, and some have never been made.", "series": ["Exchange of OMe in M(OMe)2 with H2O, in the gas", "Exchange of X in ZnX2 with H2O, in the gas", "Exchange of OMe in Zn(OMe)2 with a co-reactant, in the gas"], "method": {"program": "The DFT code, in Gaussian basis sets, with all electrons and scalar relativity (X2C).", "structures": "Shapes, conformers and spins were searched with the learned potential OrbMol-v2. The lowest few of each spin were then relaxed in PBE0-D3(BJ), which also gave the harmonic vibrations. That used x2c-TZVPPall on C and H, and the energies' basis on other atoms.", "energies": "Single points on those structures, each with a search for lower electronic states, in x2c-TZVPPall (quadruple zeta from K on) with added diffuse functions, and with no counterpoise correction. Open shells are unrestricted, and so is a singlet where that lowers it. Each species has the spin that is lowest in ωB97M-V, which is the main method. ωB97M(2) is a double hybrid.", "CCSD(T)": "On restricted Hartree–Fock orbitals, in x2c-TZVPPall, plus MP2's change on going to x2c-QZVPPall with added diffuse functions. Hf to Hg instead have cc-pwCVTZ-PP and cc-pwCVQZ-PP, with core potentials. The valence is correlated, with any shells just under it, and the rest is frozen. It isn't extrapolated to a complete basis.", "thermal_terms": "An ideal gas at 1 bar, of rigid rotors with PBE0-D3(BJ)'s unscaled harmonic vibrations. The entropy of modes under about 100 cm⁻¹ is damped by Grimme's formula. Only one conformer counts, so entropies and free energies of floppy molecules are rough. All the methods share these terms, and the spin–orbit shift.", "charges_and_bond_orders": "Intrinsic charges and spin populations come from the DFT code's own form of intrinsic atomic orbitals, and bond orders are Wiberg–Mayer indices in similar orbitals.", "spin_orbit_coupling": "Only degenerate radicals' first-order lowering is counted, from their PBE0 orbitals, or for a free atom from the DFT code's built-in PBE atom."}, "check_against_measurements": "This reaction counts as unchecked, as the check had too few cases like it. On 30 measured exchange enthalpies (nearly all the mean, per ligand, of replacing all of a centre's halides, methyls or hydrides with HF or water), ωB97M-V is off by a mean of 5 kJ/mol (11%), and passes the marks that were set beforehand.", "check_of_the_search": "Of 139 random reactions that were searched again, with 2.5 times the effort and other random starts, 0 of 263 species and 2 of 32 saddles came out over 4 kJ/mol lower. The largest fall in a barrier was 41 kJ/mol (13%). The reaction enthalpies moved by a mean of 0.1 kJ/mol (0.04%). That leaves out 1 whose repeat hadn't ended.", "products_less_reactants": {"enthalpy_at_298_K_kJ_per_mol": {"ωB97M-V": -7.9, "PBE0-D3(BJ)": -7.0, "r²SCAN-D4": -6.6, "ωB97M(2)": -6.8, "CCSD(T)": -4.1}, "agreement": "The 5 values agree on its sign. They span 4 kJ/mol, or 47% of ωB97M-V's.", "its_parts_kJ_per_mol": {"ωB97M-V electronic energy": -9.2, "spin–orbit shift": 0.0, "PBE0-D3(BJ) zero-point energy": 4.0, "heating to 298 K": -2.7}, "PBE0-D3(BJ)_entropy_at_298_K_J_per_mol_K": 20, "ωB97M-V_Gibbs_energy_at_1_bar_kJ_per_mol": {"298 K": -14, "500 K": -19, "700 K": -25}, "D3(BJ)_dispersion's_part_of_PBE0's_value_kJ_per_mol": 1.6}, "barrier": {"path": "One step, in the reactant's spin, in which one molecule of the co-reactant binds to the centre, and passes a hydrogen to the leaving ligand's donor atom. No other mechanism was searched, and one may be faster. Any complex of the two reactants isn't calculated here. Where a Lewis acid meets a base such as NH3 or H2O, the barrier from their complex can be higher by 100 kJ/mol or more.", "search": "It's the lowest found in 24 tries with the learned potential OrbMol-v2, refined in PBE0-D3(BJ). Only the potential's own saddle, which lies close by, was followed downhill to both sides.", "check_against_measurements": "This kind of step is unchecked, as the check had no such case. A check on 9 measured activation energies (of β-hydride elimination from alkyls of B, Al and Ga, and of the decay of SiH4, Si2H6 and GeH4) missed its marks, as only 5 gave a saddle in PBE0. With ωB97M-V added for such saddles, 9 of the same cases give one, and ωB97M-V is off by a mean of 10 kJ/mol (6.3%), and most on Si2H6, whose saddle lies under its products. Its changes between like molecules are 83% off, and too few are clear for a verdict.", "notes": ["The saddle lies below the separate reactants, which first bind to each other.", "In enthalpy the saddle lies below the separate products, so parting those takes more than this barrier."], "from_the_separate_reactants_to_the_saddle_without_tunnelling": {"enthalpy_at_298_K_kJ_per_mol": {"ωB97M-V": -23.7, "PBE0-D3(BJ)": -28.4, "r²SCAN-D4": -31.9, "ωB97M(2)": -21.4, "CCSD(T)": -29.0}, "agreement": "The 5 values agree on its sign. They span 10 kJ/mol, or 44% of ωB97M-V's.", "its_parts_kJ_per_mol": {"ωB97M-V electronic energy": -17.6, "spin–orbit shift": 0.0, "PBE0-D3(BJ) zero-point energy": -0.7, "heating to 298 K": -5.4}, "PBE0-D3(BJ)_entropy_at_298_K_J_per_mol_K": -148, "ωB97M-V_Gibbs_energy_at_1_bar_kJ_per_mol": {"298 K": 21, "500 K": 51, "700 K": 82}, "D3(BJ)_dispersion's_part_of_PBE0's_value_kJ_per_mol": -5.4}, "saddle_in_PBE0-D3(BJ)": {"imaginary_wavenumber_cm⁻¹": 866, "breaking": [{"bond": "O–H", "length_Å": 1.197, "order": 0.44}, {"bond": "Zn–O", "length_Å": 1.953, "order": 0.23}], "forming": [{"bond": "O–H", "length_Å": 1.226, "order": 0.41}, {"bond": "Zn–O", "length_Å": 1.972, "order": 0.23}], "moving_hydrogen's_intrinsic_charge_e": 0.37, "centre's_intrinsic_charge_e": 1.48, "atoms_Å": "Zn 0.000 0.000 0.000; C 2.567 -0.051 -1.107; O 1.569 -0.731 -0.398; H 2.240 0.274 -2.104; H 2.941 0.835 -0.576; H 3.417 -0.728 -1.248; C -1.107 2.841 0.314; O -1.221 1.517 -0.144; H -0.889 2.890 1.387; H -0.307 3.358 -0.222; H -2.041 3.380 0.129; O -1.669 -0.444 0.953; H -1.809 0.656 0.502; H -2.281 -1.108 0.636"}}, "rates": {"method": "Transition-state theory for this one path, with no tunnelling or recrossing, for a free precursor molecule in 100 Pa of the co-reactant. It's capped where the step or its reverse would outrun the collisions of hard spheres 5 Å across. Where the two bind by over about 90 kJ/mol, most of the precursor can be held as their complex, and reacts more slowly than this. It's the forward rate alone, in the high-pressure limit, so a small molecule at a reactor's pressure can be far slower, and a surface far faster. The rates aren't checked against measurements, and an error of 10 kJ/mol changes one 8-fold at 300 °C. The methods share their entropies, whose error can be tenfold too, and isn't in the spread.", "200 °C": {"log10_of_the_rate_per_s": {"ωB97M-V": 4.8, "PBE0-D3(BJ)": 5.3, "r²SCAN-D4": 5.7, "ωB97M(2)": 4.5, "CCSD(T)": 5.4}, "spread_across_methods_in_powers_of_ten": 1.2, "in_ωB97M-V": {"set_by": "the saddle", "ΔH_kJ_per_mol": -24, "log10_of_the_prefactor_of_exp(−ΔH/RT)_per_s": 2.2}}, "300 °C": {"log10_of_the_rate_per_s": {"ωB97M-V": 4.4, "PBE0-D3(BJ)": 4.8, "r²SCAN-D4": 5.1, "ωB97M(2)": 4.2, "CCSD(T)": 4.9}, "spread_across_methods_in_powers_of_ten": 1.0, "in_ωB97M-V": {"set_by": "the saddle", "ΔH_kJ_per_mol": -23, "log10_of_the_prefactor_of_exp(−ΔH/RT)_per_s": 2.3}}, "400 °C": {"log10_of_the_rate_per_s": {"ωB97M-V": 4.1, "PBE0-D3(BJ)": 4.5, "r²SCAN-D4": 4.8, "ωB97M(2)": 4.0, "CCSD(T)": 4.5}, "spread_across_methods_in_powers_of_ten": 0.8, "in_ωB97M-V": {"set_by": "the saddle", "ΔH_kJ_per_mol": -22, "log10_of_the_prefactor_of_exp(−ΔH/RT)_per_s": 2.4}}}, "species": [{"species": "Zn(OMe)2", "name": "dimethoxozinc", "formula": "C2H6O2Zn", "spin": "singlet", "starts_relaxed": {"by the learned potential": 32, "by DFT, until clearly higher": 1}, "in_PBE0-D3(BJ)": {"bonds_to_the_centre": [{"ligand": "OMe", "count": 2, "distances_Å": {"Zn–O": 1.752}, "bond_order": 0.48, "relaxed_force_constant_N_per_m": 369, "ligand's_intrinsic_charge_e": -0.71}], "angles_degrees": {"O–Zn–O": [174]}, "centre's_charge_e": {"intrinsic": 1.42, "Bader": 1.23}, "dipole_moment_D": 1.25, "highest_filled_level_eV": -7.48, "orbital_gap_eV": 6.46, "zero_point_energy_kJ_per_mol": 217.2, "entropy_at_298_K_J_per_mol_K": 368, "strongest_harmonic_infrared_bands_[cm⁻¹,km/mol]": [[692, 70], [1131, 437], [2986, 219], [3038, 110], [3071, 78]], "atoms_Å": "Zn 0.000 0.000 0.000; C 2.428 -1.155 -0.774; O 1.271 -1.205 0.018; H 2.208 -1.199 -1.848; H 3.033 -0.258 -0.591; H 3.047 -2.024 -0.530; C -1.634 2.079 0.910; O -1.383 1.075 -0.038; H -1.775 1.681 1.922; H -0.839 2.833 0.953; H -2.558 2.592 0.627"}}, {"species": "H2O", "name": "water", "formula": "H2O", "smiles": "O", "spin": "singlet"}, {"species": "Zn(OH)(OMe)", "name": "hydroxo(methoxo)zinc", "formula": "CH4O2Zn", "spin": "singlet", "starts_relaxed": {"by the learned potential": 32, "by DFT, until clearly higher": 3}, "in_PBE0-D3(BJ)": {"bonds_to_the_centre": [{"ligand": "OH", "count": 1, "distances_Å": {"Zn–O": 1.755}, "bond_order": 0.51, "relaxed_force_constant_N_per_m": 375, "ligand's_intrinsic_charge_e": -0.71}, {"ligand": "OMe", "count": 1, "distances_Å": {"Zn–O": 1.751}, "bond_order": 0.48, "relaxed_force_constant_N_per_m": 370, "ligand's_intrinsic_charge_e": -0.71}], "angles_degrees": {"O–Zn–O": [174]}, "centre's_charge_e": {"intrinsic": 1.42, "Bader": 1.23}, "dipole_moment_D": 1.58, "highest_filled_level_eV": -7.57, "orbital_gap_eV": 6.43, "zero_point_energy_kJ_per_mol": 142.6, "entropy_at_298_K_J_per_mol_K": 338, "strongest_harmonic_infrared_bands_[cm⁻¹,km/mol]": [[742, 118], [1135, 206], [2987, 105], [3038, 56], [3920, 59]], "atoms_Å": "Zn 0.000 0.000 0.000; O 0.943 -0.185 -1.468; H 1.087 0.627 -1.954; C -0.588 0.214 2.726; O -1.040 0.054 1.408; H 0.071 -0.600 3.051; H -0.055 1.161 2.881; H -1.459 0.216 3.389"}}, {"species": "MeOH", "name": "methanol", "formula": "CH4O", "smiles": "CO", "spin": "singlet"}], "run_times": ["search over shapes, conformers and spins, with the learned potential OrbMol-v2, 4 runs (3 to 11 atoms): 13 to 59 s each on 4 vCPUs (AMD EPYC, Intel Xeon).", "PBE0-D3(BJ) relaxations and vibrations, in the DFT code, 4 runs (3 to 11 atoms): 7 to 118 s each on 4 vCPUs (AMD EPYC).", "single points in four functionals, with PBE0's charges and bond orders, in the DFT code, 4 runs (3 to 11 atoms): 13 to 78 s each on 4 vCPUs (AMD EPYC).", "CCSD(T) in a triple-zeta basis, and MP2 in a quadruple-zeta one, in the DFT code, 2 runs (11 to 14 atoms): 43 to 161 s each on 16 vCPUs (AMD EPYC).", "CCSD(T) in a triple-zeta basis, and MP2 in a quadruple-zeta one, in the DFT code, 2 runs (3 to 6 atoms): 3 to 5 s each on 4 vCPUs (AMD EPYC).", "CCSD(T) in a triple-zeta basis, and MP2 in a quadruple-zeta one, in the DFT code (8 atoms): 45 s on 8 vCPUs (AMD EPYC).", "search for the saddle point, with the learned potential OrbMol-v2 (14 atoms): 202 s on 4 vCPUs (AMD EPYC).", "PBE0-D3(BJ) saddle search and vibrations, in the DFT code (14 atoms): 80 s on 8 vCPUs (AMD EPYC).", "single points in four functionals, with PBE0's charges and bond orders, in the DFT code (14 atoms): 61 s on 8 vCPUs (AMD EPYC)."]}